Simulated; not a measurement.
{"formula": "BaMg2Rh", "space_group": "Cmcm", "property": "electric field gradients and quadrupole couplings", "method": {"name": "r²SCAN", "program": "dft", "known_error": "In our tests on 74 crystals, 83 quadrupole couplings of various elements lay typically 10% from the measured ones, and within 25% four times in five, though small ones can be far off."}, "notes": ["The gradients are for atoms at rest. Vzz is the tensor's principal value of largest size. A coupling is the size of eQVzz/h, for the isotope's tabulated quadrupole moment Q (Stone, IAEA, INDC(NDS)-0833, 2021)."], "caution": "Some of these results are doubtful; see the notes after them.", "values": {"sites": {"Ba": {"Vzz_1e21_V_per_m2": 8.77, "asymmetry": 0.74, "isotope": "137Ba", "quadrupole_coupling_size_MHz": 50.0, "highest_NQR_line_MHz": 27.2}, "Mg": {"Vzz_1e21_V_per_m2": 1.69, "asymmetry": 0.27, "Vzz_axis": "at 74° to its shortest bond (to Rh)", "isotope": "25Mg", "quadrupole_coupling_size_MHz": 8.11, "highest_NQR_line_MHz": 2.4}, "Rh": {"Vzz_1e21_V_per_m2": 3.9, "asymmetry": 0.49}}}, "structure": {"cell": {"a": 4.452, "b": 11.738, "c": 8.066}, "sites": [["Ba", "4c", 0, 0.0475, 0.25], ["Mg", "8f", 0, 0.3204, 0.0641], ["Rh", "4c", 0, 0.7781, 0.25]], "relaxed_in": "r²SCAN", "starting_structure": "a calculated one from the Alexandria database"}, "ground_state": {"method": "r²SCAN", "program": "dft", "energy_above_hull_meV_per_atom": 26, "magnetic_order": "none"}, "notes_on_the_results": {"notes": ["At Ba and Rh, a coarser mesh of k-points may change the gradient by up to a quarter, or by 0.04 × 10²¹ V/m² where it is small."]}, "run_times": {"this_property": ["r²SCAN single point with electric field gradients, 2 runs (8 atoms): 13 s (864 k-points) and 21 s (1,944 k-points) on 16 vCPUs (AMD EPYC)."]}}